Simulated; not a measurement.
{"formula": "BaSr2Ni", "space_group": "Cmcm", "property": "electric field gradients and quadrupole couplings", "method": {"name": "r²SCAN+rVV10", "program": "our DFT code", "known_error": "In our tests on 74 crystals, 83 quadrupole couplings of various elements lay typically 10% from the measured ones, and within 25% four times in five, though small ones can be far off."}, "notes": ["The gradients are for atoms at rest. Vzz is the tensor's principal value of largest size. A coupling is the size of eQVzz/h, for the isotope's tabulated quadrupole moment Q (Stone, IAEA, INDC(NDS)-0833, 2021).", "The gradient at Ni is less sure than the known error says. In our repeats of gradients over 0.3 × 10²¹ V/m² that passed our other checks, our DFT code's and VASP's sizes differed by over a quarter at 17 of 48 sites of Ni and 12 of 44 of Ir, against 4% of all others."], "caution": "Some of these results are doubtful; see the notes after them.", "values": {"sites": {"Ba": {"Vzz_1e21_V_per_m2": -3.37, "asymmetry": 0.19, "Vzz_axis": "along b", "isotope": "137Ba", "quadrupole_coupling_size_MHz": 19.2, "highest_NQR_line_MHz": 9.67}, "Sr": {"Vzz_1e21_V_per_m2": 1.94, "asymmetry": 0.0, "isotope": "87Sr", "quadrupole_coupling_size_MHz": 14.3, "highest_NQR_line_MHz": 2.39}, "Ni": {"Vzz_1e21_V_per_m2": -4.35, "asymmetry": 0.34, "isotope": "61Ni", "quadrupole_coupling_size_MHz": 17.0, "highest_NQR_line_MHz": 8.68}}}, "structure": {"cell": {"a": 4.179, "b": 14.273, "c": 10.612}, "sites": [["Ba", "4c", 0, 0.0958, 0.25], ["Sr", "8f", 0, 0.3509, 0.076], ["Ni", "4c", 0, 0.7435, 0.25]], "relaxed_in": "r²SCAN+rVV10", "starting_structure": "a calculated one from the Alexandria database"}, "ground_state": {"method": "r²SCAN+rVV10", "program": "our DFT code", "energy_above_hull_meV_per_atom": 115, "magnetic_order": "none"}, "notes_on_the_results": {"notes": ["At Sr and Ni, a coarser mesh of k-points may change the gradient by up to a quarter, or by 0.04 × 10²¹ V/m² where it is small."]}, "run_times": {"this_property": ["Our DFT code, r²SCAN+rVV10 single point with electric field gradients, 2 runs (8 atoms): 11 s (600 k-points) and 17 s (1,280 k-points) on 16 vCPUs (AMD EPYC)."]}}